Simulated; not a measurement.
{"formula": "BiPtSe", "space_group": "P3m1", "property": "electric field gradients and quadrupole couplings", "method": {"name": "r²SCAN", "program": "dft", "known_error": "In our tests on 74 crystals, 83 quadrupole couplings of various elements lay typically 10% from the measured ones, and within 25% four times in five, though small ones can be far off."}, "notes": ["The gradients are for atoms at rest. Vzz is the tensor's principal value of largest size. A coupling is the size of eQVzz/h, for the isotope's tabulated quadrupole moment Q (Stone, IAEA, INDC(NDS)-0833, 2021, and for Bi arXiv:2503.19488). The gradients are calculated with harder PAW data than usual, which can change the gradients at elements other than Bi by about a tenth.", "Spin–orbit coupling is left out, which can move the gradients at and beside Bi and Pt. In our tests it moved some heavy elements' by next to nothing, and Bi's in Bi₂Se₃ by over half."], "caution": "Some of these results are doubtful; see the notes after them.", "structure": {"cell": {"a": 4.001, "c": 5.097}, "sites": [["Bi", "1a", 0, 0, 0], ["Pt", "1b", "1/3", "2/3", 0.2895], ["Se", "1c", "2/3", "1/3", 0.5202]], "relaxed_in": "r²SCAN", "starting_structure": "a calculated one from the Alexandria database"}, "values": {"sites": {"Bi": {"Vzz_1e21_V_per_m2": 16.8, "asymmetry": 0.0, "Vzz_axis": "along c", "isotope": "209Bi", "quadrupole_coupling_size_MHz": 172, "highest_NQR_line_MHz": 28.6}, "Pt": {"Vzz_1e21_V_per_m2": null}, "Se": {"Vzz_1e21_V_per_m2": 1.8, "asymmetry": 0.0}}}, "ground_state": {"method": "r²SCAN", "program": "dft", "energy_above_hull_meV_per_atom": 57, "magnetic_order": "none"}, "notes_on_the_results": {"notes": ["In 10²¹ V/m², Vzz comes out as +8.72 (asymmetry 0.00) at Pt. That isn't given as a value, since it's what is left of large parts that cancel, on which our codes have disagreed.", "By Löwdin's projections, Bi's p orbital along the axis of Vzz holds 0.92 electrons, and the two across it 0.98 each on average. These counts move charge from anions to cations, so they compare only between sites with like neighbours, and to about 0.03 electron. In our tests an imbalance of under 0.2 electron followed the gradient poorly.", "At Se, a coarser mesh of k-points may change the gradient by up to a quarter, or by 0.04 × 10²¹ V/m² where it is small.", "The remaining notes are on the crystal's structure and ground state.", "The crystal lies 57 meV per atom above another structure of this formula, one from the Materials Project in space group P2_13."]}, "run_times": {"this_property": ["r²SCAN single point with electric field gradients (3 atoms, 16,896 k-points, 800 eV cutoff): 27 s on 16 vCPUs (AMD EPYC).", "r²SCAN single point with electric field gradients (3 atoms, 6,174 k-points, 800 eV cutoff): 1.9 min on 4 vCPUs (Intel Xeon).", "r²SCAN single point (3 atoms, 3,757 k-points): 24 s on 4 vCPUs (AMD EPYC).", "Together these used 16 vCPU-minutes."]}}